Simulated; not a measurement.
{"material": "amorphous Ga₀.₇Ti₀.₃O₁.₆₅ on InGaAs₂", "family": "amorphous insulators on silicon, germanium and other cubic channels", "design": {"channel": "InGaAs2", "host": "Ga", "guest": "Ti", "share": 0.3, "nitrogen": 0}, "what": "one cell of amorphous Ga₀.₇Ti₀.₃O₁.₆₅", "formula": "Ga30Ti13O71", "method": "Quenched from the melt with the learned potential PET-MAD, which also gave the vibrations, and relaxed with its cell in r²SCAN (our DFT code). The gap with vibrations is from one snapshot, so its difference from the gap at rest is noisy. A gap is at Γ. It passes over one filled level for every 20 anions, and up to as many empty ones that are spread over fewer than ten atoms. The optical permittivity is from r²SCAN in VASP.", "check_against_measurements": {"summary": "This method failed its check, against internal photoemission from one group on 12 channels and photoemission from seven groups on silicon. Between channels, a change in the insulator's conduction edge over the channel's valence edge was 0.68 eV off (root mean square), where 0.5 was allowed and predicting no change gives 0.70. A change of insulator was 0.69 eV off for electrons, against 0.64, and 0.87 for holes, against 0.92. Without silica, both were about twice as far off as predicting no change. Against internal photoemission, the conduction edges of insulators other than silica lay 0.5 eV too low on silicon, on average, and 0.5 eV too high on germanium. Barriers for holes were 0.7 eV too high on average, and Al₂O₃'s and HfO₂'s on silicon 0.9 to 2.3 eV too high. Nine of the alloy channels weren't compared, SiGe among them. The channel's gap, which the barrier for electrons subtracts, is unchecked, as are the density, the permittivity and the bonds.", "properties": {}}, "caveats": ["By our own rule, a cell is partly crystallised if its cations' strongest Bragg peak is over half a perfect crystal's. Glassy ones have 0.15 to 0.4 of it, and some lie between.", "The hybrid's gaps of these glasses can miss those of real films by about 2 eV either way. Silica's is 9.9 eV against a measured 8.9 (Afanas'ev and Stesmans, 2000)."], "quench_ps": 15.0, "partly_crystallised": false, "density_g_cm3": 4.184, "optical_permittivity_zz": 3.578, "gap_ev": {"r2scan": 3.382, "hse06": 4.503, "dielectric_dependent_pbe0": 5.538, "dielectric_dependent_pbe0_with_vibrations": 5.147}, "cations": {"Ga": {"anions_around": 4.433, "median_bond_angstrom": 1.879}, "Ti": {"anions_around": 5.077, "median_bond_angstrom": 1.894}}, "largest_force_left_ev_angstrom": 0.036, "structure_from_learned_potential": {"lattice_angstrom": [[11.564, 0.0, 0.0], [0.0, 11.564, 0.0], [0.0, 0.0, 11.564]], "sites_fractional": [["Ti", 0.3124, 0.4832, 0.6303], ["Ga", 0.8968, 0.398, 0.7644], ["Ga", 0.7286, 0.8487, 0.9909], ["Ga", 0.8629, 0.8383, 0.2489], ["Ga", 0.6666, 0.5064, 0.385], ["O", 0.4027, 0.486, 0.0881], ["O", 0.2718, 0.098, 0.5536], ["O", 0.4418, 0.0232, 0.214], ["Ga", 0.2016, 0.8546, 0.8885], ["O", 0.3686, 0.1941, 0.7648], ["O", 0.0221, 0.8746, 0.2116], ["O", 0.5576, 0.3573, 0.8358], ["Ga", 0.0865, 0.4885, 0.1257], ["O", 0.9543, 0.9031, 0.6241], ["O", 0.1952, 0.0115, 0.8199], ["O", 0.5292, 0.4427, 0.3145], ["O", 0.6349, 0.5559, 0.7659], ["O", 0.6144, 0.4215, 0.5134], ["O", 0.0641, 0.3415, 0.0472], ["Ga", 0.4669, 0.3757, 0.4486], ["O", 0.2537, 0.728, 0.016], ["Ga", 0.1377, 0.1296, 0.4671], ["Ga", 0.8049, 0.6168, 0.1229], ["Ga", 0.4024, 0.8655, 0.2719], ["O", 0.1746, 0.903, 0.595], ["O", 0.0508, 0.4871, 0.3757], ["Ti", 0.4948, 0.7227, 0.4976], ["O", 0.2887, 0.3094, 0.9622], ["O", 0.048, 0.3278, 0.7995], ["Ga", 0.9263, 0.2745, 0.028], ["O", 0.2424, 0.8656, 0.2238], ["Ti", 0.4729, 0.6446, 0.7681], ["Ga", 0.791, 0.714, 0.5048], ["O", 0.6536, 0.6518, 0.452], ["O", 0.319, 0.4513, 0.4578], ["O", 0.4285, 0.9847, 0.691], ["O", 0.5498, 0.7699, 0.7462], ["Ti", 0.8352, 0.8881, 0.737], ["O", 0.7102, 0.9739, 0.7169], ["Ti", 0.008, 0.8728, 0.4812], ["O", 0.7363, 0.5673, 0.975], ["Ga", 0.0125, 0.6417, 0.3507], ["O", 0.1053, 0.6396, 0.1925], ["Ga", 0.4024, 0.3274, 0.845], ["Ga", 0.3161, 0.351, 0.1183], ["O", 0.8068, 0.7859, 0.8663], ["O", 0.7691, 0.773, 0.1217], ["O", 0.6507, 0.1207, 0.1098], ["O", 0.0588, 0.1324, 0.6185], ["Ga", 0.3214, 0.5774, 0.9657], ["Ga", 0.3703, 0.1174, 0.3278], ["O", 0.4416, 0.7344, 0.3589], ["O", 0.0922, 0.7513, 0.4342], ["O", 0.6982, 0.5226, 0.2109], ["O", 0.4402, 0.1135, 0.9627], ["O", 0.8996, 0.5507, 0.7845], ["Ga", 0.9736, 0.987, 0.9682], ["Ti", 0.2121, 0.7343, 0.6615], ["O", 0.0871, 0.8789, 0.0033], ["O", 0.3516, 0.4827, 0.807], ["O", 0.2096, 0.1143, 0.3038], ["O", 0.0497, 0.0078, 0.4069], ["O", 0.963, 0.1207, 0.053], ["O", 0.9078, 0.6096, 0.4909], ["O", 0.5838, 0.8819, 0.9539], ["Ti", 0.4557, 0.8064, 0.9924], ["O", 0.3683, 0.9642, 0.4045], ["O", 0.3221, 0.7081, 0.7715], ["Ga", 0.1334, 0.9764, 0.2715], ["Ga", 0.5462, 0.4645, 0.1585], ["Ga", 0.5716, 0.9115, 0.679], ["O", 0.5554, 0.8629, 0.5278], ["O", 0.8301, 0.3365, 0.917], ["O", 0.4651, 0.6496, 0.9364], ["O", 0.7822, 0.7486, 0.6591], ["O", 0.2025, 0.4051, 0.2172], ["O", 0.4198, 0.2219, 0.4397], ["Ga", 0.8206, 0.4015, 0.2228], ["Ti", 0.1476, 0.778, 0.1266], ["Ga", 0.0834, 0.289, 0.6388], ["Ti", 0.4945, 0.1262, 0.1021], ["O", 0.4134, 0.2449, 0.1828], ["O", 0.9534, 0.9872, 0.813], ["O", 0.8073, 0.4158, 0.379], ["Ti", 0.6087, 0.4179, 0.6779], ["O", 0.4639, 0.7992, 0.1415], ["O", 0.9504, 0.3708, 0.6079], ["O", 0.1916, 0.5787, 0.6223], ["O", 0.4517, 0.353, 0.6249], ["O", 0.8837, 0.6768, 0.2643], ["O", 0.7434, 0.3613, 0.7111], ["Ga", 0.357, 0.0487, 0.8348], ["Ga", 0.1467, 0.3719, 0.9132], ["Ga", 0.0814, 0.9981, 0.7058], ["Ti", 0.8014, 0.0884, 0.1343], ["O", 0.3513, 0.906, 0.9209], ["O", 0.6241, 0.3719, 0.0551], ["O", 0.8614, 0.8371, 0.4224], ["O", 0.1163, 0.7835, 0.7745], ["O", 0.8388, 0.2583, 0.1656], ["O", 0.8176, 0.9764, 0.0128], ["O", 0.1161, 0.2849, 0.4573], ["Ga", 0.7764, 0.6418, 0.7945], ["Ga", 0.353, 0.2237, 0.6073], ["O", 0.8109, 0.9912, 0.2482], ["O", 0.3436, 0.7803, 0.5616], ["Ga", 0.1876, 0.4029, 0.3784], ["Ti", 0.3348, 0.9408, 0.5581], ["Ga", 0.9282, 0.454, 0.4799], ["Ti", 0.6875, 0.4211, 0.9252], ["O", 0.4521, 0.5848, 0.6115], ["O", 0.1735, 0.5163, 0.9824], ["O", 0.235, 0.3385, 0.6468], ["O", 0.9187, 0.4923, 0.1334]]}, "structure_after_r2scan": {"lattice_angstrom": [[11.172, -0.118, -0.439], [-0.118, 11.847, -0.043], [-0.439, -0.043, 11.563]], "sites_fractional": [["Ti", 0.318, 0.4829, 0.6224], ["Ga", 0.9181, 0.4425, 0.7298], ["Ga", 0.7315, 0.8499, 0.9848], ["Ga", 0.8597, 0.8276, 0.2363], ["Ga", 0.6987, 0.5102, 0.3943], ["O", 0.419, 0.491, 0.1045], ["O", 0.265, 0.1119, 0.5318], ["O", 0.4272, 0.0468, 0.2381], ["Ga", 0.187, 0.864, 0.8565], ["O", 0.3838, 0.1947, 0.7642], ["O", 0.0052, 0.8802, 0.178], ["O", 0.5778, 0.3559, 0.8614], ["Ga", 0.0842, 0.4905, 0.1251], ["O", 0.9243, 0.9422, 0.6062], ["O", 0.1886, 0.0208, 0.8052], ["O", 0.5569, 0.4257, 0.3323], ["O", 0.6327, 0.5697, 0.7578], ["O", 0.6527, 0.433, 0.5396], ["O", 0.0796, 0.3411, 0.0408], ["Ga", 0.4922, 0.371, 0.4605], ["O", 0.2835, 0.739, 0.0514], ["Ga", 0.1145, 0.1373, 0.4494], ["Ga", 0.8109, 0.6024, 0.1327], ["Ga", 0.3899, 0.88, 0.274], ["O", 0.1458, 0.9339, 0.5794], ["O", 0.0585, 0.499, 0.3806], ["Ti", 0.476, 0.7183, 0.4882], ["O", 0.3011, 0.322, 0.9553], ["O", 0.0523, 0.3544, 0.7902], ["Ga", 0.974, 0.2278, 0.0562], ["O", 0.2266, 0.8912, 0.2183], ["Ti", 0.4586, 0.645, 0.7776], ["Ga", 0.7656, 0.7199, 0.4948], ["O", 0.6234, 0.65, 0.4443], ["O", 0.3333, 0.4384, 0.4544], ["O", 0.4172, 0.9858, 0.6898], ["O", 0.533, 0.7702, 0.7549], ["Ti", 0.8278, 0.8846, 0.7307], ["O", 0.6998, 0.9686, 0.728], ["Ti", 0.9951, 0.8885, 0.4823], ["O", 0.7676, 0.5412, 0.9698], ["Ga", 0.9833, 0.6351, 0.3918], ["O", 0.1062, 0.6423, 0.164], ["Ga", 0.4144, 0.3308, 0.8428], ["Ga", 0.3196, 0.3615, 0.1156], ["O", 0.8048, 0.7835, 0.8652], ["O", 0.7701, 0.7574, 0.1056], ["O", 0.6415, 0.125, 0.1203], ["O", 0.0457, 0.1492, 0.6039], ["Ga", 0.3331, 0.5976, 0.0144], ["Ga", 0.3568, 0.1113, 0.3634], ["O", 0.4041, 0.7414, 0.3509], ["O", 0.0647, 0.7418, 0.4861], ["O", 0.6915, 0.5528, 0.2246], ["O", 0.4142, 0.104, 0.9785], ["O", 0.9183, 0.5841, 0.7749], ["Ga", 0.9825, 0.9716, 0.976], ["Ti", 0.1896, 0.7155, 0.6391], ["O", 0.0895, 0.8544, 0.9788], ["O", 0.3691, 0.4744, 0.7858], ["O", 0.1974, 0.128, 0.3023], ["O", 0.0307, 0.0082, 0.382], ["O", 0.0429, 0.0862, 0.0773], ["O", 0.8468, 0.5835, 0.4648], ["O", 0.5812, 0.8888, 0.9511], ["Ti", 0.4519, 0.8195, 0.002], ["O", 0.3618, 0.9607, 0.4164], ["O", 0.3027, 0.6903, 0.7634], ["Ga", 0.1069, 0.0046, 0.232], ["Ga", 0.5652, 0.4548, 0.1772], ["Ga", 0.5573, 0.9023, 0.6815], ["O", 0.5494, 0.8489, 0.532], ["O", 0.84, 0.2762, 0.965], ["O", 0.4653, 0.6606, 0.947], ["O", 0.7839, 0.7623, 0.6434], ["O", 0.2105, 0.4146, 0.216], ["O", 0.4403, 0.2194, 0.4564], ["Ga", 0.815, 0.3567, 0.1978], ["Ti", 0.1449, 0.7804, 0.1214], ["Ga", 0.084, 0.2941, 0.6452], ["Ti", 0.4784, 0.1316, 0.1192], ["O", 0.4353, 0.2696, 0.1719], ["O", 0.9538, 0.9851, 0.8171], ["O", 0.8065, 0.3785, 0.3538], ["Ti", 0.6248, 0.4287, 0.6928], ["O", 0.4781, 0.8474, 0.1512], ["O", 0.9529, 0.379, 0.5908], ["O", 0.1802, 0.5596, 0.6076], ["O", 0.4717, 0.3573, 0.6295], ["O", 0.9066, 0.6772, 0.2562], ["O", 0.7698, 0.3846, 0.767], ["Ga", 0.3563, 0.0505, 0.8334], ["Ga", 0.1563, 0.3877, 0.9118], ["Ga", 0.0577, 0.0202, 0.6959], ["Ti", 0.7877, 0.0743, 0.143], ["O", 0.3439, 0.898, 0.9016], ["O", 0.6744, 0.3662, 0.0981], ["O", 0.8517, 0.8256, 0.4097], ["O", 0.1008, 0.7866, 0.7409], ["O", 0.8819, 0.2136, 0.1864], ["O", 0.8227, 0.9841, 0.0131], ["O", 0.0827, 0.2916, 0.42], ["Ga", 0.7811, 0.6303, 0.83], ["Ga", 0.3626, 0.2249, 0.6057], ["O", 0.7853, 0.9686, 0.2435], ["O", 0.3145, 0.7882, 0.5617], ["Ga", 0.1919, 0.4067, 0.3722], ["Ti", 0.3084, 0.9445, 0.5604], ["Ga", 0.9506, 0.3926, 0.4354], ["Ti", 0.7283, 0.3814, 0.9416], ["O", 0.4367, 0.5956, 0.6024], ["O", 0.1858, 0.5229, 0.9886], ["O", 0.2386, 0.331, 0.6272], ["O", 0.9187, 0.4703, 0.1475]]}, "run_times": ["r²SCAN and HSE06 on the channel's crystal in our DFT code (8 atoms): 279 s on 16 vCPUs (AMD EPYC).", "melt, quench and vibrations of the glass with PET-MAD, 6 runs (114 atoms): 1,312 to 3,942 s each on 4 vCPUs (AMD EPYC, Intel Xeon).", "r²SCAN relaxation of the glass in our DFT code, 6 runs (114 atoms): 257 to 960 s each on 16 vCPUs (AMD EPYC, Intel Xeon).", "levels of the glass in our DFT code, once with HSE06 and twice with dielectric-dependent PBE0, 6 runs (114 atoms): 387 to 901 s each on 16 vCPUs (AMD EPYC, Intel Xeon).", "melt and quench of the insulator on the channel with PET-MAD, 10 runs (259 atoms): 632 to 3,123 s each on 16 vCPUs (AMD EPYC, Intel Xeon).", "r²SCAN relaxation of the stack in our DFT code, 10 runs (259 atoms): 286 to 473 s each on 16 vCPUs (AMD EPYC, Intel Xeon)."]}